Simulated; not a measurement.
{"formula": "Cs2Ba(SeO3)2", "space_group": "R-3m", "property": "refractive index and optical absorption", "method": {"name": "r²SCAN by independent particles, moved to HSE06's gap, without excitons, local fields, phonons or spin–orbit coupling", "program": "dft", "known_error": "In our tests on 54 crystals with direct gaps over 1.2 eV, it missed the refractive index measured below the gap by 3% on average, while Abbe numbers were about a quarter too high, and absorption near the edge was often only half the measured."}, "notes": ["Local fields, which are strong in a molecule or a molecular ion, would lower the index most along its bonds, and can halve the birefringence.", "Coordinates of k are in the reciprocal axes of the conventional cell.", "The remaining notes are on the crystal's structure and ground state.", "The gap in r²SCAN is typically 20 to 30% too narrow, by our tests."], "structure": {"cell": {"a": 6.198, "c": 21.662}, "sites": [["Cs", "6c", 0, 0, 0.199], ["Ba", "3a", 0, 0, 0], ["Se", "6c", 0, 0, 0.3835], ["O", "18h", 0.1445, 0.8555, 0.5848]], "relaxed_in": "r²SCAN", "starting_structure": "a calculated one, made by putting other elements into a structure from the Materials Project or the Crystallography Open Database and relaxing it with the learned potential PET-OMat"}, "values": {"refractive_index_at_long_wavelengths": 1.73, "electronic_permittivity": 2.98, "refractive_index_at_589_nm": 1.75, "refractive_index_at_589_nm_by_polarisation": {"across c": 1.79, "along c": 1.67}, "birefringence_at_long_wavelengths": 0.108, "birefringence_at_589_nm": 0.116, "abbe_number": 41, "onset_of_direct_absorption_at_1_per_μm_eV": 5.66, "onset_above_band_gap_eV": 0.07, "onset_of_direct_absorption_at_10_per_μm_eV": 5.81, "direct_absorption_at_589_nm_per_μm": 0, "efficiency_of_an_ideal_solar_cell_0.5_μm_thick_by_direct_absorption_percent": 0.0}, "ground_state": {"method": "r²SCAN", "program": "dft", "energy_above_hull_meV_per_atom": 35, "magnetic_order": "none"}, "notes_on_the_results": {"notes": ["Every transition is moved up by 0.92 eV, which makes the least direct gap 5.59 eV, as in HSE06. That is also its band gap.", "The transition across r²SCAN's least direct gap, at the zone-boundary point k = (0, 0, 1.5), is forbidden or nearly so: its Kane energy 2|p|²/m is under 0.01 eV. The first transition at that point whose mean Kane energy is 1 eV or more lies 0.57 eV higher.", "Some polarisation reaches 1 per μm at 5.66 eV, and at 5.81 eV all of them do, a spread of 0.15 eV. By axis, it is first reached at 5.66 eV across c and 5.81 eV along c.", "Up to 13 eV, the mean ε₂, smoothed by 0.1 eV, has peaks of 2.4 at 6.7 eV, 2.5 at 7.7 eV, 2.7 at 9.1 eV and 4.2 at 10.6 eV.", "The onsets share the error of HSE06's gap. In our tests on crystals other than halides to which it gave 4 to 6 eV, HSE06 missed 14 measured band gaps by 0.4 eV on average, nearly always too narrow, and 28 edges of absorption by as much, either way."]}, "run_times": {"this_property": ["HSE06 single point with band energies (11 atoms, 25 k-points, bands at 5 k-points): 19 s on 16 vCPUs (Intel Xeon).", "r²SCAN single point with independent-particle optics (11 atoms, 108 k-points, 99 bands, k·p interpolation between the k-points): 56 s on 4 vCPUs (Intel Xeon).", "r²SCAN single point with independent-particle optics (11 atoms, 108 k-points, 1 k-point for the optics, 32 empty bands): 17 s on 4 vCPUs (Intel Xeon).", "Together these used 9.9 vCPU-minutes."]}}